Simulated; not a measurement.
{"formula": "VRu3", "space_group": "P6_3/mmc", "property": "relaxed structure and formation energy", "method": {"name": "r²SCAN", "program": "dft", "known_error": "On magnetic metals in our tests, it missed measured formation enthalpies by 0.08 eV per atom and volumes by 2% on average. Its competing phases and elements may have used any of our builds. Put on one zero, their energies agreed within 0.13 meV per atom in nine of ten, but about one magnetic run in fifty ended in another state."}, "notes": ["A learned potential took the relaxation's first steps, and DFT finished it. No distortion of lower symmetry was looked for, except any that an order of spins or orbitals brings, so the crystal may be unstable against one.", "The hull is built from a list of measured and predicted phases of these elements, in the same method. Most of those were relaxed by a learned potential and then loosely by DFT, which in a few left the potential's cell as it was.", "In our tests the cohesive energies of 22 transition metals missed by 0.4 eV per atom on average, and a compound carries its elements' errors in proportion.", "The states at the Fermi level are averaged over about 0.1 eV.", "The formation energy is relative to bcc V and hcp Ru.", "The relaxed crystal is itself among the listed phases, one from the Materials Project."], "caution": "Some of these results are doubtful; see the notes after them.", "structure": {"cell": {"a": 5.415, "c": 4.234}, "sites": [["V", "2c", "1/3", "2/3", 0.25], ["Ru", "6h", 0.8307, 0.6614, 0.25]], "relaxed_in": "r²SCAN", "before_relaxation": {"source": "a calculated one from the Materials Project", "space_group": "P6_3/mmc", "cell": {"a": 5.423, "c": 4.244}, "sites": [["V", "2c", "1/3", "2/3", 0.25], ["Ru", "6h", 0.8313, 0.6626, 0.25]]}}, "values": {"formation_energy_eV_per_atom": -0.122, "energy_above_hull_meV_per_atom": 71, "cohesive_energy_eV_per_atom": 6.01, "band_gap_eV": 0.0, "states_at_fermi_level_per_eV_per_atom": 1.25, "unenhanced_sommerfeld_coefficient_mJ_per_K2_per_mol_of_atoms": 2.95, "density_g_per_cm3": 10.94, "volume_Å3_per_atom": 13.44, "magnetic_order": "ferromagnetic", "kind_of_order_is_decided_in_this_method": true, "net_moment_μB_per_formula_unit": 0.31, "dimensions_of_bonding": 3, "is_polar": false, "nearest_neighbours_Å": {"V–Ru": 2.62}, "neighbours": {"V": "12 Ru (6 at 2.62 and 6 at 2.71 Å) [anticuboctahedron]", "Ru": "4 V (2 at 2.62 and 2 at 2.71 Å) and 8 Ru (4 at 2.65, 2 at 2.66 and 2 at 2.75 Å) [anticuboctahedron]"}, "shortest_distances_of_other_pairs_Å": {"V–V": 3.78}, "lowest_mixture_of_other_formulas": [{"formula": "V3Ru5", "space_group": "Pbam", "share_of_atoms": 0.667, "formation_energy_eV_per_atom": -0.29, "structure_is_by_analogy": true}, {"formula": "Ru", "share_of_atoms": 0.333}], "energy_above_that_mixture_meV_per_atom": 71}, "notes_on_the_results": {"notes": ["Another structure of this formula, one built by analogy with a form of TaRu₃, in space group Pm-3m, lies 32 meV per atom above the crystal.", "DFT often gives a metal weak moments that the real one lacks, so this one's may not be real."]}, "run_times": {"relaxation_and_ground_state": ["r²SCAN single point, 6 runs (8 atoms): from 4 s (576 k-points, light settings) to 39 s (972 k-points, spin-polarised) on 4 vCPUs, summing to 82 s.", "r²SCAN single point, 3 runs: from 4 s (8 atoms, 972 k-points) to 17 s (16 atoms, 288 k-points, spin-polarised, light settings) on 16 vCPUs, summing to 32 s.", "r²SCAN relaxation, 3 runs (8 atoms): from 9 s (441 k-points, 5 steps) to 33 s (441 k-points, spin-polarised, 6 steps) on 4 vCPUs, summing to 72 s.", "r²SCAN single point (8 atoms, 576 k-points, spin-polarised, light settings): 85 s on 4 vCPUs (Intel Xeon Platinum 8488C).", "r²SCAN single point (16 atoms, 384 k-points, spin-polarised, light settings): 22 s on one H100 GPU.", "r²SCAN single point (16 atoms, 288 k-points, spin-polarised, light settings): 31 s on 16 vCPUs (AMD EPYC).", "r²SCAN single point with band energies (8 atoms, 972 k-points, bands at 171 k-points, spin-polarised): 56 s on 4 vCPUs (Intel Xeon Platinum 8375C).", "Together these used 36 vCPU-minutes and 22 s of an H100."]}}